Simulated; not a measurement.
{"formula": "RbAl2F7", "space_group": "P2/m", "property": "spin–orbit splittings at the band edges", "method": {"name": "r²SCAN with spin–orbit coupling", "program": "dft", "known_error": "In our tests on 11 semiconductors with no atom heavier than tellurium, r²SCAN's split-off energies were typically 5% under the measured ones (in Carrier and Wei, arXiv:cond-mat/0403409), while its gaps are usually too narrow, and its spin splittings have had only one test against measurement (Sakano et al., arXiv:1205.3005)."}, "notes": ["The bands, and so the gap, were made self-consistent with spin–orbit coupling, with no atom moved.", "The crystal has an inversion, which with time reversal keeps every level twofold, so no band's spins are split.", "Coordinates of k are in the reciprocal axes of the conventional cell.", "The remaining notes are on the crystal's structure and ground state.", "The gap of a halide in r²SCAN is typically 25 to 35% too narrow, by our tests."], "values": {"r²SCAN_gap_without_the_coupling_eV": 7.86, "r²SCAN_gap_with_the_coupling_eV": 7.86, "valence_top_at": "zone-boundary point k = (0.5, 0.5, −0.5)", "conduction_bottom_at": "Γ", "valence_spin_splitting_meV": 0, "valence_spin_splitting_coefficient_α_eV_Å": 0, "conduction_spin_splitting_meV": 0, "conduction_spin_splitting_coefficient_α_eV_Å": 0}, "structure": {"cell": {"a": 5.811, "b": 3.645, "c": 6.78, "beta": 102.46}, "sites": [["Rb", "1a", 0, 0, 0], ["Al", "2n", 0.3111, 0.5, 0.6073], ["F", "1f", 0, 0.5, 0.5], ["F", "2m", 0.3082, 0, 0.5949], ["F", "2n", 0.2737, 0.5, 0.8511], ["F", "2n", 0.3652, 0.5, 0.3438]], "relaxed_in": "r²SCAN", "starting_structure": "a calculated one from the Alexandria database"}, "ground_state": {"method": "r²SCAN", "program": "dft", "energy_above_hull_meV_per_atom": 42, "magnetic_order": "none"}, "notes_on_the_results": {"notes": ["Without the coupling, the valence edge at the zone-boundary point k = (0.5, 0.5, −0.5) has three levels within 233 meV. With it, the second pair of levels there lies 96 meV lower than the first, and the third 235 meV lower. The closest fit to one threefold level has a split-off energy of 24 meV. That doesn't count as a value, since unrelated levels can fit so small an energy by chance.", "Without the coupling, the conduction edge isn't a threefold level that lies clear of the other bands, so it gets no split-off energy."]}, "run_times": {"this_property": ["r²SCAN+SOC single point with band energies (10 atoms, 72 k-points, with a search for the band edges over many further k-points): 5 s on 16 vCPUs (AMD EPYC)."]}}